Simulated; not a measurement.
{"material": "amorphous Sb₃₃Ge₂₇Te₄₀", "nominal_atomic_percent": {"Ge": 27.0, "Sb": 33.0, "Te": 40.0}, "how_its_cells_were_made": "A learned potential (a NEP) cooled 6 melts of about 100 atoms (starting temperature 1200 K) at 0.7 to 2.1 K/ps, under 0.3 GPa, and another, PET-MAD, annealed them. VASP, in r²SCAN+rVV10 without spin, then relaxed each glass's atoms and volume at 0 K. The melts were cooled under a load, which was chosen to bring six trial glasses near their measured densities. So fast a quench leaves more disorder than a real glass has, and the composition may really crystallise or unmix.", "cells": 6, "density": {"method": "The volume that VASP's r²SCAN+rVV10 gave after the learned potential's quench.", "known_error": "It was about 4% under the measured density in 32 chalcogenide glasses and films.", "g_per_cm3": 5.74}, "thermal_conductivity": {"method": "Calculated by the harmonic theory of Allen and Feldman, in r²SCAN+rVV10 without spin, by our plane-wave PAW DFT code. That relaxed each cell's atoms again at its volume, to 0.003 eV/Å, and found its force constants by perturbation theory, at 300 eV and Γ. They were interpolated to 4×4×4 wavevectors, with the long-ranged forces of the Born charges. Those forces are left out in cells 1, 3, 5 and 6, where the filled and empty levels at that k-point, which may be a defect's, lie within 0.5 eV, and the levels there are smeared by 0.05 eV. A mode's diffusivity sums its couplings to the others by the heat flux, and we gave that sum's delta function a Gaussian's standard deviation of 0.29 to 0.31 meV, which is four spacings of the lower half of the modes. The modes have Bose–Einstein statistics, and the structure is frozen at every temperature. Anharmonicity, the long free paths of sound waves, any electrons' heat and a film's interfaces are left out.", "known_error": "It usually reads low, and it failed its check on changes. For about 35 chalcogenide glasses and films at room temperature, it gave a median of about 0.75 of the measured value, and 0.6 to 1.15 for eight in ten. Most bulk selenides read about 0.7, as did Ge₂Sb₂Te₅, the best-measured film, while one laboratory's films and two Te-rich glasses mostly read high. It followed the changes among bulk Ge–Ga–Se glasses, but among like tellurides it did worse than assuming none. Other temperatures are unchecked, and many such glasses soften or crystallise below 600 K.", "numerical_tests": "In tests on about ten chalcogenide cells, another k-point moved the value at 300 K by up to 4%, and the recommended 500 eV by about 1% at most. Leaving out the Born charges' forces lowered it by 2 to 6%. VASP's force constants, with our own sum, gave 7% more in one cell. Twice the atoms moved GeSe₂'s by −1 ± 3%.", "cautions": ["Some of these results are doubtful; see the notes after them."], "at_300_k_w_per_m_k": 0.154, "its_standard_error_over_the_cells": 0.002, "by_cell_at_300_k_w_per_m_k": {"1": 0.162, "2": 0.148, "3": 0.16, "4": 0.154, "5": 0.154, "6": 0.147}, "thermal_diffusivity_at_300_k_mm2_per_s": 0.123, "by_temperature_w_per_m_k": {"100 K": 0.145, "150 K": 0.15, "200 K": 0.153, "250 K": 0.154, "300 K": 0.154, "400 K": 0.155, "500 K": 0.155, "600 K": 0.155}, "notes_on_the_results": {"cautions": ["In cell 5, some interpolated modes away from Γ are imaginary, and are left out.", "In cell 5, halving or doubling the Gaussian changes the value at 300 K by 12%.", "In cell 5, halving or doubling the Gaussian changes the value at 100 K by 13%."]}}, "minimum_thermal_conductivity": {"method": "Cahill and Pohl's formula, for comparison, with the speeds of sound from Voigt's averages of VASP's r²SCAN+rVV10 elastic constants. For those a learned potential proposed how the ions follow a strain.", "known_error": "It reads high. For about 35 chalcogenides, the value at 300 K was a median 1.3 times the measured one, and 1.1 to 2.1 for eight in ten. Such cells' Young's moduli average about 14% under the measured ones, so the speeds are probably a little low.", "longitudinal_and_transverse_speeds_km_per_s": [2.53, 1.39], "at_300_k_w_per_m_k": 0.29, "at_high_temperature_w_per_m_k": 0.29}, "thermodynamics": {"method": "Our harmonic sums over the same r²SCAN+rVV10 modes of our DFT code, at constant volume.", "known_error": "They weren't checked against measurements. They leave out anharmonicity, expansion, the glass transition and the configurational entropy.", "heat_capacity_j_per_g_k": {"100 K": 0.179, "150 K": 0.201, "200 K": 0.211, "250 K": 0.216, "300 K": 0.218, "400 K": 0.221, "500 K": 0.223, "600 K": 0.223}, "vibrational_entropy_at_300_k_j_per_k_and_mole_of_atoms": 46.6, "zero_point_energy_mev_per_atom": 20.1}, "vibrations": {"method": "Our sums over the same harmonic r²SCAN+rVV10 modes and Allen–Feldman diffusivities of our DFT code, with the cells pooled. A participation ratio is 1 where all atoms share a mode's energy equally.", "known_error": "They weren't checked against measurements. In four cells of various glasses, VASP's wavenumbers agreed within about 5 cm⁻¹ (root mean square). So small a cell describes the lowest band poorly, and overstates a localised mode's participation ratio.", "columns": ["per cent of the modes", "their mean diffusivity in mm²/s", "per cent of the conductivity at 300 K", "their mean participation ratio at Γ", "per cent of the infrared intensity at Γ, by the Born charges of cells 2 and 4"], "by_wavenumber_per_cm": {"0 to 20": [2.3, 0.58, 11.1, 0.36, 0.4], "20 to 40": [10.7, 0.295, 26.3, 0.46, 4.1], "40 to 60": [15.4, 0.207, 26.7, 0.49, 6.4], "60 to 80": [15.2, 0.146, 18.5, 0.47, 10.0], "80 to 100": [9.1, 0.086, 6.5, 0.32, 11.5], "100 to 120": [6.0, 0.057, 2.8, 0.2, 15.0], "120 to 140": [7.8, 0.044, 2.8, 0.22, 13.7], "140 to 160": [10.3, 0.037, 3.0, 0.22, 15.4], "160 to 180": [7.9, 0.022, 1.4, 0.14, 9.6], "180 to 200": [4.9, 0.01, 0.4, 0.07, 6.0], "200 to 220": [5.3, 0.009, 0.4, 0.07, 4.8], "220 to 240": [2.7, 0.005, 0.1, 0.04, 2.0], "240 to 260": [1.7, 0.002, 0.0, 0.03, 1.0], "260 to 280": [0.5, 0.0, 0.0, 0.03, 0.0], "280 to 300": [0.1, 0.0, 0.0, 0.03, 0.1]}}, "notes_on_the_results": {"remarks": ["1 of the 6 melts showed Bragg peaks at first, and ended amorphous only when cooled again, faster."]}, "run_times": ["r²SCAN+rVV10 relaxation, perturbation theory and Allen–Feldman sums in our DFT code, 4 runs (97 to 103 atoms): 903 to 3,016 s each on 16 vCPUs (AMD EPYC).", "r²SCAN+rVV10 relaxation, perturbation theory with a field and Allen–Feldman sums in our DFT code, 2 runs (103 atoms): 2,736 to 2,867 s each on 16 vCPUs (AMD EPYC)."]}